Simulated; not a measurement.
{"formula": "CaPt2As2", "space_group": "P4/nmm", "property": "relaxed structure and formation energy", "method": {"name": "r²SCAN", "program": "our DFT code", "known_error": "On compounds other than oxides and halides in our tests, it missed measured formation enthalpies by 0.06 eV per atom and volumes by 1.6% on average. Its competing phases and elements may have used any of our builds. Put on one zero, their energies agreed within 0.13 meV per atom in nine of ten, but about one magnetic run in fifty ended in another state."}, "notes": ["A learned potential took the relaxation's first steps, and DFT finished it. No distortion of lower symmetry was looked for, except any that an order of spins or orbitals brings, so the crystal may be unstable against one.", "The values with spin–orbit coupling rest on a further run, with no atom moved. All the others leave it out. In our tests on six compounds, our DFT code and VASP differed by 0.01 eV per atom on average in the coupling's effect on the formation energy.", "The hull is built from a list of measured and predicted phases of these elements, in the same method. Most of those were relaxed by a learned potential and then loosely by DFT, which in a few left the potential's cell as it was.", "In our tests the cohesive energies of 22 transition metals missed by 0.4 eV per atom on average, and a compound carries its elements' errors in proportion.", "The states at the Fermi level are averaged over about 0.1 eV.", "A label such as Pt1 counts that element's sites, in the structure's order.", "The formation energy is relative to fcc Ca, fcc Pt and black As (not its usual form)."], "values": {"formation_energy_eV_per_atom": -0.783, "energy_above_hull_meV_per_atom": 129, "cohesive_energy_eV_per_atom": 4.62, "band_gap_eV": 0.0, "states_at_fermi_level_per_eV_per_atom": 0.52, "unenhanced_sommerfeld_coefficient_mJ_per_K2_per_mol_of_atoms": 1.23, "density_g_per_cm3": 10.0, "volume_Å3_per_atom": 19.26, "magnetic_order": "none", "formation_energy_with_spin_orbit_eV_per_atom": -0.763, "band_gap_with_spin_orbit_eV": 0.0, "states_at_fermi_level_with_spin_orbit_per_eV_per_atom": 0.52, "dimensions_of_bonding": 3, "is_polar": false, "nearest_neighbours_Å": {"Pt–As": 2.43, "Ca–Pt": 3.3}, "neighbours": {"Ca": "8 Pt (4 at 3.30 and 4 at 3.37 Å) and 8 As (4 at 3.32 and 4 at 3.33 Å) [1 more As at 3.75 Å]", "Pt1": "4 As at 2.56 Å, 4 Pt at 3.12 Å and 4 Ca at 3.30 Å [PtAs₄ tetrahedron, angles 105 to 119°]", "Pt2": "5 As (1 at 2.43 and 4 at 2.52 Å) and 4 Ca at 3.37 Å [distorted PtAs₅ square pyramid]", "As1": "4 Pt at 2.52 Å and 4 Ca at 3.32 Å", "As2": "5 Pt (1 at 2.43 and 4 at 2.56 Å) and 4 Ca at 3.33 Å"}, "lowest_mixture_of_other_formulas": [{"formula": "CaPt4As6", "space_group": "C2/c", "share_of_atoms": 0.55, "formation_energy_eV_per_atom": -0.748, "structure_is_by_analogy": true}, {"formula": "CaPtAs", "space_group": "I4_1md", "share_of_atoms": 0.3, "formation_energy_eV_per_atom": -1.153, "structure_is_from": "Alexandria"}, {"formula": "CaPt2", "space_group": "Fd-3m", "share_of_atoms": 0.15, "formation_energy_eV_per_atom": -1.024, "structure_is_from": "the Materials Project"}], "energy_above_that_mixture_meV_per_atom": 129}, "structure": {"origin_choice": 2, "cell": {"a": 4.418, "c": 9.866}, "sites": [["Ca", "2c", 0.25, 0.25, 0.249], ["Pt", "2a", 0.75, 0.25, 0], ["Pt", "2c", 0.25, 0.25, 0.6221], ["As", "2b", 0.75, 0.25, 0.5], ["As", "2c", 0.25, 0.25, 0.8685]], "relaxed_in": "r²SCAN", "before_relaxation": {"source": "a calculated one from the Alexandria database", "space_group": "P4/nmm", "origin_choice": 2, "cell": {"a": 4.405, "c": 10.172}, "sites": [["Ca", "2c", 0.25, 0.25, 0.2438], ["Pt", "2a", 0.75, 0.25, 0], ["Pt", "2c", 0.25, 0.25, 0.6267], ["As", "2b", 0.75, 0.25, 0.5], ["As", "2c", 0.25, 0.25, 0.8669]]}}, "notes_on_the_results": {"notes": ["Through its 8 As, Ca shares faces with 4 Ca and 5 Pt, edges with 4 Ca and 4 Pt, and corners with 4 Ca and 12 Pt. Through its 4 As, Pt1 shares edges with 4 Ca and 4 Pt, and corners with 8 Ca and 8 Pt (Pt–As–Pt 119 to 120°). Through its 5 As, Pt2 shares faces with 5 Ca, edges with 4 Pt, and corners with 4 Ca and 8 Pt (Pt–As–Pt 120 to 123°).", "Another structure of this formula, one built by analogy with a form of CaPd₂As₂, in space group I4/mmm, lies 89 meV per atom above the crystal.", "No lower state came from starting with parallel or opposed spins."]}, "run_times": {"relaxation_and_ground_state": ["The learned potential PET-MAD, first guess at the structure, which DFT may not use (10 atoms): 12 s on 4 vCPUs (AMD EPYC).", "Our DFT code, r²SCAN single point, 9 runs (10 atoms): from 12 s (192 k-points, light settings) to 32 s (192 k-points, spin-polarised, light settings) on 4 vCPUs (Intel Xeon), summing to 3.2 min.", "Our DFT code, r²SCAN single point, 3 runs (20 atoms, spin-polarised, light settings): from 17 s (98 k-points) to 30 s (96 k-points) on 16 vCPUs (Intel Xeon), summing to 68 s.", "Our DFT code, r²SCAN relaxation (10 atoms, 196 k-points, 5 steps): 28 s on 4 vCPUs (Intel Xeon).", "Our DFT code, r²SCAN single point with band energies (10 atoms, 256 k-points, bands at 126 k-points): 17 s on 16 vCPUs (Intel Xeon).", "Our DFT code, r²SCAN single point with density of states (10 atoms, 147 k-points, 1,176-point k-mesh for the density of states): 10 s on 16 vCPUs (Intel Xeon).", "Our DFT code, r²SCAN+SOC single point with density of states (10 atoms, 147 k-points, 1,176-point k-mesh for the density of states): 35 s on 16 vCPUs (Intel Xeon).", "Together these used 50 vCPU-minutes."]}}